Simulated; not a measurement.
{"formula": "Mg2MnTaO6", "space_group": "P1", "property": "refractive index and optical absorption", "method": {"name": "r²SCAN+U by independent particles, moved to HSE06's gap, without excitons, local fields, phonons or spin–orbit coupling", "program": "dft", "known_error": "We have no test on magnets, and in our tests on 54 other crystals with direct gaps over 1.2 eV, it missed the refractive index measured below the gap by 3% on average."}, "notes": ["The onsets share the error of HSE06's gap. In our tests on 44 magnetic insulators of 3d metals, HSE06 missed the measured gap, mostly an edge of absorption, by 0.7 eV on average, and was usually too wide.", "Coordinates of k are in the reciprocal axes of the conventional cell.", "The remaining notes are on the crystal's structure and ground state.", "In our tests on oxides, the gap in r²SCAN with a U missed measured ones by 0.5 eV on average, and was about as often too wide as too narrow.", "r²SCAN+U can choose the wrong magnetic order, or give one to a crystal that really has none."], "caution": "Some of these results are doubtful; see the notes after them.", "values": {"refractive_index_at_long_wavelengths": 2.05, "electronic_permittivity": 4.19, "refractive_index_at_589_nm": 2.12, "refractive_index_at_589_nm_by_polarisation": {"at 62° from a": 2.01, "at 15° from c": 2.16, "at 32° from a": 2.18}, "birefringence_at_long_wavelengths": 0.142, "birefringence_at_589_nm": 0.173, "abbe_number": null, "onset_of_direct_absorption_at_1_per_μm_eV": 2.9, "onset_above_band_gap_eV": 0.34, "onset_of_direct_absorption_at_10_per_μm_eV": 3.22, "direct_absorption_at_589_nm_per_μm": 0, "efficiency_of_an_ideal_solar_cell_0.5_μm_thick_by_direct_absorption_percent": 5.0}, "structure": {"cell": {"a": 5.047, "b": 5.168, "c": 5.405, "alpha": 62.71, "beta": 89.7, "gamma": 61.67}, "sites": [["Mg", "1a", 0, 0, 0], ["Mg", "1a", 0.4957, 0.9979, 0.507], ["Mn", "1a", 0.2809, 0.429, 0.8741], ["Ta", "1a", 0.7842, 0.4231, 0.3769], ["O", "1a", 0.073, 0.2521, 0.1678], ["O", "1a", 0.1808, 0.2471, 0.6768], ["O", "1a", 0.4099, 0.5234, 0.1594], ["O", "1a", 0.5608, 0.526, 0.669], ["O", "1a", 0.7065, 0.8772, 0.2028], ["O", "1a", 0.8854, 0.9477, 0.6644]], "relaxed_in": "r²SCAN+U (U = 1.7 eV on Mn)", "starting_structure": "a calculated one from the Alexandria database"}, "ground_state": {"method": "r²SCAN+U", "program": "dft", "energy_above_hull_meV_per_atom": 44, "magnetic_order": "ferromagnetic", "kind_of_order_is_decided_in_this_method": false}, "notes_on_the_results": {"notes": ["Every transition is moved up by 1.44 eV, which makes the least direct gap 2.74 eV, as in HSE06. The band gap in HSE06 is 2.56 eV, and without phonons nothing is absorbed between the two.", "The transition across r²SCAN+U's least direct gap, at the zone-boundary point k = (0, 0.5, 0), is weak: its Kane energy 2|p|²/m is 0.01 eV, as a mean over polarisations. No transition at that point up to 3.0 eV higher has a mean Kane energy of 1 eV.", "Some polarisation reaches 1 per μm at 2.85 eV, and at 3.00 eV all of them do, a spread of 0.15 eV. The first polarisation lies at 12° from c and the last at 26° from b, 58° apart.", "Up to 10 eV, the mean ε₂, smoothed, has peaks of 1.1 at 3.2 eV, 1.9 at 4.4 eV and 5.1 at 7.4 eV.", "The mean index rises by 0.0715 from 656 to 486 nm, for an Abbe number of 15.7, which doesn't count, since the crystal absorbs at or near those wavelengths.", "Sunlight (AM1.5G) offers 5.5 mA/cm² above the band gap of 2.56 eV, of which a film 500 nm thick on a mirror, with no reflection at its front, absorbs 2.4 by direct transitions. With only the radiative loss of a perfect absorber with that gap, a film's efficiency would be 5.0%. That is as uncertain as the absorption near the edge.", "The shift exceeds the gap that it corrects, so the strength of the absorption near the edge is uncertain. Where that absorption is strong, the index is uncertain too, even at long wavelengths. In a magnet one shift for all transitions is crude, and those within an ion's own shell, which colour many such crystals, are missing.", "The remaining notes are on the crystal's structure and ground state.", "The magnetic order is undecided, since the lowest states are too close to rank with confidence.", "The gap depends on the order: in r²SCAN+U and on the same k-points, another state, with opposed spins and no net moment, has a gap that is 0.42 eV wider."]}, "run_times": {"this_property": ["HSE06 single point with band energies (10 atoms, 4×4×4 k-mesh, bands at 2 k-points, spin-polarised): 30 s on 16 vCPUs (AMD EPYC).", "r²SCAN+U single point with independent-particle optics, 2 runs (10 atoms, 384 k-points, spin-polarised): 61 s (1 k-point for the optics, 23 empty bands) and 7.9 min (36 empty bands) on 16 vCPUs (AMD EPYC).", "Together these used 2.5 vCPU-hours."]}}